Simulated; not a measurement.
{"formula": "Sc2ZrAl2", "space_group": "Cmcm", "property": "magnetic ground state among collinear orders", "method": {"name": "r²SCAN", "program": "dft", "known_error": "On metals with no moment on V to Ni or in an f shell in our tests, it told rightly whether a magnet has a net moment or is an antiferromagnet in 4 of 7, gave moments to 7 of 18 that have no magnetic order, and made weak magnets' moments several times too large. Its competing phases and elements may have used any of our builds. Put on one zero, their energies agreed within 0.13 meV per atom in nine of ten, but about one magnetic run in fifty ended in another state."}, "notes": ["The moments are spins alone, and a site's is that within a sphere whose radius is about 0.4 of its atom's shortest bond.", "A label such as Sc1 counts that element's sites, in the structure's order."], "caution": "Some of these results are doubtful; see the notes after them.", "structure": {"cell": {"a": 4.048, "b": 22.882, "c": 4.365}, "sites": [["Sc", "4c", 0, 0.0477, 0.25], ["Sc", "4c", 0, 0.2445, 0.25], ["Zr", "4c", 0, 0.8571, 0.25], ["Al", "4c", 0, 0.4525, 0.25], ["Al", "4c", 0, 0.6484, 0.25]], "relaxed_in": "r²SCAN", "starting_structure": "a calculated one from the Alexandria database"}, "values": {"magnetic_order": "antiferromagnetic", "kind_of_order_is_decided_in_this_method": true, "net_moment_μB_per_formula_unit": 0.0, "site_moments_μB": {"Sc1": [0.09, -0.09], "Sc2": [0.06, -0.06], "Zr": [0.31, -0.31]}, "list_of_orders": [{"order": "the ground state's order (spins opposed in all of the Zr–Zr pairs at 4.37 Å, half at 5.73 Å and half at 6.90 Å)", "energy_meV_per_magnetic_atom": -15.2}, {"order": "spins opposed in none of the Zr–Zr pairs at 4.37 Å, all at 5.73 Å and all at 6.90 Å", "energy_meV_per_magnetic_atom": -8.5}, {"order": "spins opposed in none of the Zr–Zr pairs at 4.37 Å, none at 5.73 Å and all at 6.90 Å (0.2 μB on Zr)", "energy_meV_per_magnetic_atom": -4.5}, {"order": "spins opposed in none of the Zr–Zr pairs at 4.37 Å, all at 5.73 Å and none at 6.90 Å (0.2 μB on Zr)", "energy_meV_per_magnetic_atom": -4.0}, {"order": "parallel spins (0.1 μB on Zr)", "energy_meV_per_magnetic_atom": 0}]}, "ground_state": {"method": "r²SCAN", "program": "dft", "energy_above_hull_meV_per_atom": 51}, "notes_on_the_results": {"notes": ["By their coarse meshes of k-points, the list's energies can be several meV off.", "Spins are parallel out to 4.05 Å, and opposed in all of the Zr–Zr pairs at 4.37 Å and in half at 5.73 Å. The spins form (001) layers 2.2 Å apart, two up and two down. Only some starts reach its moments, and DFT often gives such a metal moments that the real one lacks, so this one's may not be real.", "This is the lowest state found from nine collinear starts. The list's distances and energies, per Zr, are from rougher runs with fewer k-points, on the structure relaxed from parallel spins. With the two compared states relaxed and with the full k-points, this state lies 16.3 meV per Zr below parallel spins. The list leaves out the state without moments, which lies at +5.1.", "In its magnetic order, a distortion shifts atoms by up to 0.01 Å, which is averaged out in the structure that is given."]}}